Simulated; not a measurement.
{"material": "amorphous Hf₁O₁.₇₁N₀.₁₉ on InGaAs₂", "family": "amorphous insulators on silicon, germanium and other cubic channels", "design": {"channel": "InGaAs2", "host": "Hf", "guest": null, "share": 0.4, "nitrogen": 0.1}, "what": "one periodic stack of amorphous Hf₁O₁.₇₁N₀.₁₉ and InGaAs₂(001), with two interfaces", "formula": "Ga24Hf48In24As40N10O93", "method": "A stack is periodic, with two abrupt interfaces on InGaAs₂(001), and has no native oxide, interlayer, hydrogen or fixed charge. Both of the channel's faces end in Ga and In. The insulator has just enough extra anions to take the electrons of the faces' cut bonds. The channel is an unstrained, ordered cell of eight atoms, and not a random alloy. The insulator was melted and quenched between the faces by the learned potential PET-MAD, with every mass set to 25 u, under restraints that keep the channel whole, its back bonds free of anions, the anions apart and the film unpolarised. Then r²SCAN relaxed it for up to about eight steps at one k-point, with the channel's inner planes held, and lined up the two sides by the potentials at their atoms. The insulator's edges are medians over 6 cells of the glass alone, which PET-MAD quenched and r²SCAN relaxed. They are from PBE0 with 1/ε∞ of exact exchange, in one snapshot of PET-MAD's zero-point and 300 K vibrations. The channel's edges are HSE06's at r²SCAN's lattice, with the valence edge raised as spin–orbit coupling raises r²SCAN's. The code is our DFT code, but for the channel's lattice and spin–orbit shift and the glass's ε∞, which are VASP's.", "check_against_measurements": {"summary": "This method failed its check, against internal photoemission from one group on 12 channels and photoemission from seven groups on silicon. Between channels, a change in the insulator's conduction edge over the channel's valence edge was 0.68 eV off (root mean square), where 0.5 was allowed and predicting no change gives 0.70. A change of insulator was 0.69 eV off for electrons, against 0.64, and 0.87 for holes, against 0.92. Without silica, both were about twice as far off as predicting no change. Against internal photoemission, the conduction edges of insulators other than silica lay 0.5 eV too low on silicon, on average, and 0.5 eV too high on germanium. Barriers for holes were 0.7 eV too high on average, and Al₂O₃'s and HfO₂'s on silicon 0.9 to 2.3 eV too high. Nine of the alloy channels weren't compared, SiGe among them. The channel's gap, which the barrier for electrons subtracts, is unchecked, as are the density, the permittivity and the bonds.", "properties": {}}, "caveats": ["The potential feels no long-range field, and it sets where the ions near the interface end up, and so the interface's dipole. Melting eight pairs again in r²SCAN moved their mean barriers by up to 0.7 eV, and the standard errors leave that out.", "A stack has a gap if r²SCAN gives it over 0.3 eV at its one k-point. The others are averaged in, and the mean is unsound if they are the majority.", "By our own rule, a cell is partly crystallised if its cations' strongest Bragg peak is over half a perfect crystal's. Glassy ones have 0.15 to 0.4 of it, and some lie between.", "The hybrid's gaps of these glasses can miss those of real films by about 2 eV either way. Silica's is 9.9 eV against a measured 8.9 (Afanas'ev and Stesmans, 2000)."], "against_photoemission": "This very pair wasn't compared. In the check's HfO₂ on InGaAs₂, the insulator's conduction edge over the channel's valence edge is within 0.1 eV of one group's measured value, and the barrier for holes is 0.55 eV above what follows from that group's gap of the insulator. Nitrogen moves the valence edge, and this design may miss by another amount.", "this_stack": {"electron_barrier_ev": 2.504, "hole_barrier_ev": 2.272, "r2scan_gap_at_one_k_point_ev": 1.352}, "mean_of_all_stacks": {"electron_barrier_ev": 2.69, "hole_barrier_ev": 2.085, "percent_with_a_gap": 100.0}, "partly_crystallised": false, "strongest_bragg_peak_of_the_cations": 0.236, "mean_atom_of_the_channel_faces": {"bonds_to_insulator_anions": 1.938, "bonds_to_insulator_cations": 0.062, "bonds_along_the_face": 0.125, "share_with_under_four_bonds": 0.062}, "largest_force_left_ev_angstrom": 0.063, "quench_ps": 13.8, "structure_from_learned_potential": {"lattice_angstrom": [[11.782, 0.0, 0.0], [0.0, 11.782, 0.0], [0.0, 0.0, 31.899]], "sites_fractional": [["Ga", 0.9959, 0.0074, 0.4515], ["In", 0.2204, 0.2208, 0.4651], ["Ga", 0.0419, 0.5203, 0.4584], ["In", 0.2767, 0.7953, 0.4555], ["Ga", 0.512, 0.9996, 0.4606], ["In", 0.7064, 0.2167, 0.4602], ["Ga", 0.5223, 0.5415, 0.4663], ["In", 0.7884, 0.767, 0.4594], ["As", 0.1226, 0.3689, 0.416], ["As", 0.3898, 0.1331, 0.4198], ["As", 0.1227, 0.8899, 0.4096], ["As", 0.3925, 0.6359, 0.4173], ["As", 0.6068, 0.3855, 0.4221], ["As", 0.8713, 0.1339, 0.4135], ["As", 0.6239, 0.8683, 0.4172], ["As", 0.8945, 0.6189, 0.4155], ["Ga", 0.9985, 0.2538, 0.3685], ["In", 0.2625, 0.0135, 0.3673], ["Ga", 0.0045, 0.7506, 0.3688], ["In", 0.2547, 0.5033, 0.3702], ["Ga", 0.4968, 0.2568, 0.3704], ["In", 0.7478, 0.9979, 0.3677], ["Ga", 0.5063, 0.7521, 0.3683], ["In", 0.7499, 0.4988, 0.3706], ["As", 0.1151, 0.125, 0.3232], ["As", 0.385, 0.375, 0.3232], ["As", 0.1151, 0.625, 0.3232], ["As", 0.385, 0.875, 0.3232], ["As", 0.6151, 0.125, 0.3232], ["As", 0.885, 0.375, 0.3232], ["As", 0.6151, 0.625, 0.3232], ["As", 0.885, 0.875, 0.3232], ["Ga", 0.0, 0.0, 0.277], ["In", 0.25, 0.25, 0.277], ["Ga", 0.0, 0.5, 0.277], ["In", 0.25, 0.75, 0.277], ["Ga", 0.5, 0.0, 0.277], ["In", 0.75, 0.25, 0.277], ["Ga", 0.5, 0.5, 0.277], ["In", 0.75, 0.75, 0.277], ["As", 0.1151, 0.375, 0.2308], ["As", 0.385, 0.125, 0.2308], ["As", 0.1151, 0.875, 0.2308], ["As", 0.385, 0.625, 0.2308], ["As", 0.6151, 0.375, 0.2308], ["As", 0.885, 0.125, 0.2308], ["As", 0.6151, 0.875, 0.2308], ["As", 0.885, 0.625, 0.2308], ["Ga", 0.0, 0.25, 0.1847], ["In", 0.25, 0.0, 0.1847], ["Ga", 0.0, 0.75, 0.1847], ["In", 0.25, 0.5, 0.1847], ["Ga", 0.5, 0.25, 0.1847], ["In", 0.75, 0.0, 0.1847], ["Ga", 0.5, 0.75, 0.1847], ["In", 0.75, 0.5, 0.1847], ["As", 0.1151, 0.125, 0.1385], ["As", 0.385, 0.375, 0.1385], ["As", 0.1151, 0.625, 0.1385], ["As", 0.385, 0.875, 0.1385], ["As", 0.6151, 0.125, 0.1385], ["As", 0.885, 0.375, 0.1385], ["As", 0.6151, 0.625, 0.1385], ["As", 0.885, 0.875, 0.1385], ["Ga", 0.9968, 0.9988, 0.0923], ["In", 0.2521, 0.2493, 0.0927], ["Ga", 0.0023, 0.4991, 0.093], ["In", 0.2538, 0.7446, 0.0915], ["Ga", 0.5019, 0.9983, 0.0936], ["In", 0.7531, 0.2518, 0.0906], ["Ga", 0.5017, 0.5046, 0.092], ["In", 0.7508, 0.7515, 0.09], ["As", 0.1278, 0.3822, 0.0454], ["As", 0.398, 0.1311, 0.0493], ["As", 0.1087, 0.866, 0.0483], ["As", 0.396, 0.6311, 0.0417], ["As", 0.6182, 0.3878, 0.0458], ["As", 0.898, 0.1294, 0.0423], ["As", 0.6122, 0.881, 0.0415], ["As", 0.891, 0.6214, 0.0461], ["Ga", 0.9925, 0.2902, 0.9991], ["In", 0.2507, 0.0019, 0.0155], ["Ga", 0.0339, 0.715, 0.0015], ["In", 0.2769, 0.4891, 0.9971], ["Ga", 0.513, 0.2552, 0.0012], ["In", 0.7116, 0.0576, 0.0079], ["Ga", 0.4747, 0.7827, 0.9924], ["In", 0.7682, 0.4905, 0.998], ["O", 0.3985, 0.3371, 0.9735], ["O", 0.7413, 0.7167, 0.6081], ["O", 0.1548, 0.6367, 0.9755], ["O", 0.1181, 0.9492, 0.6645], ["O", 0.1402, 0.8729, 0.8112], ["O", 0.498, 0.8125, 0.7684], ["O", 0.5849, 0.8077, 0.6509], ["O", 0.9564, 0.8345, 0.8728], ["O", 0.1522, 0.1779, 0.7988], ["O", 0.6071, 0.5412, 0.6097], ["Hf", 0.9382, 0.444, 0.8148], ["Hf", 0.305, 0.1474, 0.7715], ["O", 0.7462, 0.792, 0.8926], ["O", 0.4068, 0.4467, 0.8505], ["Hf", 0.401, 0.1084, 0.8683], ["O", 0.7832, 0.0155, 0.6642], ["O", 0.3474, 0.8888, 0.979], ["O", 0.2237, 0.0685, 0.5454], ["Hf", 0.658, 0.8596, 0.766], ["Hf", 0.0521, 0.124, 0.5464], ["Hf", 0.7846, 0.3409, 0.7478], ["N", 0.8746, 0.368, 0.9749], ["O", 0.2858, 0.968, 0.7433], ["O", 0.8055, 0.37, 0.6216], ["O", 0.1476, 0.6857, 0.638], ["O", 0.5646, 0.4395, 0.9184], ["O", 0.359, 0.7449, 0.6907], ["O", 0.0263, 0.7522, 0.5607], ["Hf", 0.9456, 0.9755, 0.681], ["O", 0.57, 0.6344, 0.857], ["O", 0.2314, 0.2953, 0.5237], ["Hf", 0.586, 0.1625, 0.7255], ["Hf", 0.3411, 0.9451, 0.5498], ["O", 0.4802, 0.9721, 0.893], ["O", 0.4146, 0.1386, 0.7147], ["Hf", 0.6755, 0.2002, 0.9107], ["O", 0.4566, 0.8189, 0.57], ["O", 0.5203, 0.2242, 0.8893], ["O", 0.9253, 0.8831, 0.479], ["Hf", 0.829, 0.3332, 0.5604], ["O", 0.0198, 0.5602, 0.9045], ["O", 0.2701, 0.7712, 0.5231], ["O", 0.0558, 0.4672, 0.6188], ["O", 0.4252, 0.0913, 0.573], ["O", 0.965, 0.1484, 0.6687], ["O", 0.9474, 0.7488, 0.9553], ["Hf", 0.651, 0.6438, 0.6596], ["Hf", 0.4837, 0.3705, 0.7974], ["O", 0.6331, 0.407, 0.8254], ["O", 0.884, 0.0599, 0.5291], ["Hf", 0.9193, 0.4061, 0.9166], ["N", 0.4891, 0.7639, 0.9341], ["N", 0.6048, 0.2207, 0.6633], ["O", 0.0527, 0.5017, 0.5187], ["O", 0.1298, 0.3561, 0.6936], ["O", 0.1271, 0.2281, 0.5917], ["O", 0.8237, 0.8583, 0.7927], ["O", 0.7224, 0.2486, 0.5238], ["O", 0.9987, 0.0389, 0.7399], ["O", 0.7879, 0.4895, 0.5444], ["Hf", 0.7204, 0.0821, 0.5502], ["Hf", 0.352, 0.8707, 0.9176], ["O", 0.793, 0.5709, 0.6794], ["N", 0.8875, 0.3391, 0.6964], ["O", 0.2521, 0.5579, 0.5497], ["Hf", 0.4122, 0.3746, 0.9116], ["O", 0.7179, 0.7355, 0.7247], ["N", 0.3116, 0.3785, 0.5995], ["O", 0.6037, 0.3146, 0.7534], ["O", 0.162, 0.0989, 0.9739], ["O", 0.7998, 0.1746, 0.5945], ["O", 0.9831, 0.3243, 0.8602], ["O", 0.6247, 0.0706, 0.4926], ["N", 0.5039, 0.2869, 0.6454], ["Hf", 0.7264, 0.8911, 0.6248], ["O", 0.3018, 0.2357, 0.8956], ["Hf", 0.1577, 0.5411, 0.6709], ["Hf", 0.4465, 0.4587, 0.6316], ["Hf", 0.4911, 0.1083, 0.6328], ["O", 0.8404, 0.5069, 0.7645], ["O", 0.9422, 0.0159, 0.8229], ["Hf", 0.4128, 0.8007, 0.6367], ["O", 0.6439, 0.8954, 0.831], ["O", 0.195, 0.1612, 0.7152], ["O", 0.8448, 0.538, 0.8558], ["Hf", 0.1486, 0.6366, 0.789], ["Hf", 0.4024, 0.6151, 0.8324], ["N", 0.6275, 0.1742, 0.9704], ["Hf", 0.8044, 0.9268, 0.8544], ["O", 0.7562, 0.0672, 0.8855], ["Hf", 0.1406, 0.3995, 0.5657], ["O", 0.0885, 0.4874, 0.8003], ["N", 0.3258, 0.4756, 0.6797], ["O", 0.2641, 0.8734, 0.6034], ["O", 0.2901, 0.4984, 0.9281], ["Hf", 0.3537, 0.8665, 0.7892], ["O", 0.9838, 0.296, 0.5432], ["O", 0.0409, 0.9643, 0.5708], ["O", 0.4272, 0.2114, 0.8134], ["O", 0.1918, 0.7967, 0.9035], ["O", 0.9986, 0.7077, 0.7773], ["O", 0.4038, 0.7916, 0.8507], ["Hf", 0.9109, 0.4648, 0.6563], ["Hf", 0.3, 0.2996, 0.69], ["O", 0.3125, 0.6996, 0.782], ["O", 0.7876, 0.5545, 0.9312], ["Hf", 0.1303, 0.6547, 0.5271], ["Hf", 0.8763, 0.6611, 0.7303], ["Hf", 0.6745, 0.4911, 0.8761], ["O", 0.524, 0.5642, 0.6873], ["O", 0.0569, 0.091, 0.882], ["Hf", 0.7946, 0.2103, 0.6578], ["N", 0.9226, 0.2816, 0.7801], ["O", 0.4486, 0.5344, 0.7775], ["Hf", 0.6942, 0.6185, 0.557], ["Hf", 0.5709, 0.7974, 0.8801], ["O", 0.9331, 0.8323, 0.7178], ["O", 0.998, 0.5775, 0.6952], ["O", 0.756, 0.9146, 0.5635], ["O", 0.1995, 0.5942, 0.7307], ["O", 0.0828, 0.1102, 0.4831], ["Hf", 0.3967, 0.6633, 0.5509], ["Hf", 0.8824, 0.6853, 0.9065], ["O", 0.2323, 0.6157, 0.8496], ["O", 0.4041, 0.6338, 0.6115], ["O", 0.3513, 0.0213, 0.8162], ["N", 0.5393, 0.6017, 0.5191], ["O", 0.0592, 0.3014, 0.9403], ["Hf", 0.9844, 0.8957, 0.7758], ["O", 0.3057, 0.156, 0.643], ["O", 0.3433, 0.3173, 0.7514], ["O", 0.7683, 0.338, 0.8943], ["Hf", 0.026, 0.2316, 0.7192], ["O", 0.3925, 0.9309, 0.4888], ["Hf", 0.1055, 0.9217, 0.8696], ["Hf", 0.0953, 0.8322, 0.6155], ["Hf", 0.0047, 0.1786, 0.8258], ["O", 0.9185, 0.8656, 0.63], ["Hf", 0.9098, 0.8781, 0.5416], ["Hf", 0.2657, 0.0217, 0.6841], ["Hf", 0.3805, 0.6017, 0.7223], ["Hf", 0.2939, 0.2127, 0.5806], ["O", 0.6241, 0.0056, 0.7426], ["O", 0.6225, 0.0266, 0.6033], ["O", 0.257, 0.0118, 0.894], ["O", 0.7583, 0.1831, 0.7218], ["O", 0.1323, 0.6539, 0.4655], ["O", 0.4149, 0.9667, 0.6577], ["Hf", 0.1586, 0.1738, 0.9222], ["O", 0.7942, 0.73, 0.5226], ["Hf", 0.1756, 0.6191, 0.9127]]}, "structure_after_r2scan": {"lattice_angstrom": [[11.782, 0.0, 0.0], [0.0, 11.782, 0.0], [0.0, 0.0, 31.899]], "sites_fractional": [["Ga", 0.9866, 0.9967, 0.4521], ["In", 0.2082, 0.2114, 0.4661], ["Ga", 0.0329, 0.513, 0.455], ["In", 0.2659, 0.7815, 0.4548], ["Ga", 0.498, 0.9903, 0.4598], ["In", 0.6929, 0.2061, 0.4593], ["Ga", 0.5516, 0.5721, 0.4684], ["In", 0.7308, 0.7048, 0.4599], ["As", 0.12, 0.362, 0.4148], ["As", 0.3829, 0.1326, 0.4204], ["As", 0.1185, 0.8859, 0.4094], ["As", 0.3942, 0.6327, 0.4182], ["As", 0.5993, 0.3791, 0.4219], ["As", 0.8679, 0.1306, 0.4147], ["As", 0.6182, 0.8661, 0.4166], ["As", 0.8905, 0.6192, 0.414], ["Ga", 0.994, 0.2488, 0.3687], ["In", 0.2598, 0.0101, 0.3682], ["Ga", 0.0019, 0.7496, 0.3691], ["In", 0.2555, 0.5031, 0.3719], ["Ga", 0.4991, 0.256, 0.3711], ["In", 0.7454, 0.9951, 0.3689], ["Ga", 0.5018, 0.7513, 0.3688], ["In", 0.7457, 0.4904, 0.3721], ["As", 0.1151, 0.125, 0.3232], ["As", 0.385, 0.375, 0.3232], ["As", 0.1151, 0.625, 0.3232], ["As", 0.385, 0.875, 0.3232], ["As", 0.6151, 0.125, 0.3232], ["As", 0.885, 0.375, 0.3232], ["As", 0.6151, 0.625, 0.3232], ["As", 0.885, 0.875, 0.3232], ["Ga", 0.0, 0.0, 0.277], ["In", 0.25, 0.25, 0.277], ["Ga", 0.0, 0.5, 0.277], ["In", 0.25, 0.75, 0.277], ["Ga", 0.5, 0.0, 0.277], ["In", 0.75, 0.25, 0.277], ["Ga", 0.5, 0.5, 0.277], ["In", 0.75, 0.75, 0.277], ["As", 0.1151, 0.375, 0.2308], ["As", 0.385, 0.125, 0.2308], ["As", 0.1151, 0.875, 0.2308], ["As", 0.385, 0.625, 0.2308], ["As", 0.6151, 0.375, 0.2308], ["As", 0.885, 0.125, 0.2308], ["As", 0.6151, 0.875, 0.2308], ["As", 0.885, 0.625, 0.2308], ["Ga", 0.0, 0.25, 0.1847], ["In", 0.25, 0.0, 0.1847], ["Ga", 0.0, 0.75, 0.1847], ["In", 0.25, 0.5, 0.1847], ["Ga", 0.5, 0.25, 0.1847], ["In", 0.75, 0.0, 0.1847], ["Ga", 0.5, 0.75, 0.1847], ["In", 0.75, 0.5, 0.1847], ["As", 0.1151, 0.125, 0.1385], ["As", 0.385, 0.375, 0.1385], ["As", 0.1151, 0.625, 0.1385], ["As", 0.385, 0.875, 0.1385], ["As", 0.6151, 0.125, 0.1385], ["As", 0.885, 0.375, 0.1385], ["As", 0.6151, 0.625, 0.1385], ["As", 0.885, 0.875, 0.1385], ["Ga", 0.9964, 0.9988, 0.0924], ["In", 0.2517, 0.249, 0.0927], ["Ga", 0.002, 0.4979, 0.0929], ["In", 0.2524, 0.7448, 0.0916], ["Ga", 0.5025, 0.9965, 0.0934], ["In", 0.7522, 0.2521, 0.0906], ["Ga", 0.5, 0.504, 0.0923], ["In", 0.7495, 0.7519, 0.0904], ["As", 0.1238, 0.3785, 0.0453], ["As", 0.3954, 0.1271, 0.0497], ["As", 0.1036, 0.8628, 0.0486], ["As", 0.3922, 0.628, 0.0421], ["As", 0.6124, 0.3835, 0.0461], ["As", 0.8952, 0.1282, 0.042], ["As", 0.6076, 0.8753, 0.041], ["As", 0.8856, 0.6179, 0.0473], ["Ga", 0.986, 0.2888, 0.9991], ["In", 0.248, 0.9971, 0.0161], ["Ga", 0.0269, 0.7101, 0.0023], ["In", 0.2708, 0.4863, 0.9976], ["Ga", 0.5073, 0.2502, 0.0011], ["In", 0.7088, 0.0519, 0.0087], ["Ga", 0.4639, 0.7784, 0.9921], ["In", 0.7574, 0.4905, 0.9984], ["O", 0.389, 0.3311, 0.9753], ["O", 0.7234, 0.7041, 0.61], ["O", 0.1463, 0.6315, 0.9767], ["O", 0.0985, 0.9358, 0.6655], ["O", 0.1285, 0.8526, 0.8118], ["O", 0.4808, 0.7963, 0.7712], ["O", 0.5655, 0.7947, 0.6518], ["O", 0.9416, 0.8158, 0.8741], ["O", 0.1403, 0.1583, 0.8032], ["O", 0.5917, 0.526, 0.613], ["Hf", 0.9231, 0.4255, 0.815], ["Hf", 0.29, 0.1317, 0.7722], ["O", 0.7303, 0.7818, 0.8941], ["O", 0.3908, 0.4336, 0.852], ["Hf", 0.3841, 0.0956, 0.8689], ["O", 0.7649, 0.0019, 0.6645], ["O", 0.3386, 0.8821, 0.9789], ["O", 0.2038, 0.0536, 0.5463], ["Hf", 0.6402, 0.8451, 0.7667], ["Hf", 0.0326, 0.1074, 0.5465], ["Hf", 0.7695, 0.3241, 0.748], ["N", 0.8714, 0.3736, 0.9767], ["O", 0.2682, 0.9536, 0.7437], ["O", 0.7879, 0.3523, 0.6224], ["O", 0.1267, 0.6733, 0.6403], ["O", 0.5499, 0.4262, 0.9198], ["O", 0.3396, 0.7325, 0.6927], ["O", 0.0101, 0.7375, 0.5606], ["Hf", 0.9262, 0.9587, 0.6818], ["O", 0.5558, 0.6203, 0.8576], ["O", 0.2185, 0.2863, 0.5248], ["Hf", 0.5697, 0.1481, 0.7261], ["Hf", 0.3224, 0.9309, 0.5495], ["O", 0.4654, 0.9602, 0.8934], ["O", 0.3978, 0.1257, 0.7164], ["Hf", 0.6607, 0.1861, 0.9102], ["O", 0.4356, 0.807, 0.5722], ["O", 0.503, 0.2101, 0.8917], ["O", 0.931, 0.8696, 0.4788], ["Hf", 0.8123, 0.3191, 0.5604], ["O", 0.0042, 0.5523, 0.9076], ["O", 0.2528, 0.7605, 0.5229], ["O", 0.038, 0.4528, 0.6192], ["O", 0.4042, 0.0767, 0.574], ["O", 0.9467, 0.132, 0.6693], ["O", 0.9312, 0.7426, 0.9583], ["Hf", 0.6317, 0.6308, 0.6614], ["Hf", 0.4666, 0.3559, 0.7982], ["O", 0.615, 0.3887, 0.8287], ["O", 0.8664, 0.047, 0.5263], ["Hf", 0.907, 0.3958, 0.9162], ["N", 0.4753, 0.7511, 0.9347], ["N", 0.5866, 0.2069, 0.6639], ["O", 0.0376, 0.4901, 0.5157], ["O", 0.1135, 0.34, 0.6937], ["O", 0.1078, 0.2145, 0.5914], ["O", 0.808, 0.8502, 0.793], ["O", 0.7075, 0.2369, 0.5233], ["O", 0.9812, 0.0224, 0.7412], ["O", 0.7717, 0.4771, 0.5475], ["Hf", 0.7057, 0.0677, 0.5489], ["Hf", 0.3368, 0.8585, 0.9169], ["O", 0.7755, 0.5568, 0.6802], ["N", 0.8706, 0.3245, 0.6967], ["O", 0.2274, 0.5478, 0.5527], ["Hf", 0.3975, 0.3615, 0.9125], ["O", 0.7018, 0.7198, 0.727], ["N", 0.294, 0.3649, 0.6014], ["O", 0.5877, 0.2984, 0.7555], ["O", 0.1557, 0.0925, 0.9754], ["O", 0.7864, 0.1592, 0.5939], ["O", 0.9684, 0.3063, 0.861], ["O", 0.6108, 0.0609, 0.4921], ["N", 0.4848, 0.2711, 0.6476], ["Hf", 0.7086, 0.8781, 0.6244], ["O", 0.2864, 0.2235, 0.8977], ["Hf", 0.14, 0.5262, 0.6709], ["Hf", 0.4272, 0.4431, 0.6321], ["Hf", 0.4724, 0.0925, 0.6328], ["O", 0.8246, 0.4901, 0.7661], ["O", 0.9393, 0.9926, 0.8255], ["Hf", 0.3931, 0.7876, 0.6379], ["O", 0.6291, 0.8812, 0.8316], ["O", 0.1781, 0.1466, 0.7172], ["O", 0.8328, 0.5122, 0.8592], ["Hf", 0.1319, 0.6204, 0.7896], ["Hf", 0.3864, 0.6007, 0.8332], ["N", 0.6225, 0.167, 0.9712], ["Hf", 0.7898, 0.9111, 0.8546], ["O", 0.7435, 0.0551, 0.884], ["Hf", 0.119, 0.3883, 0.564], ["O", 0.0731, 0.4714, 0.8027], ["N", 0.3089, 0.4619, 0.6813], ["O", 0.2443, 0.8601, 0.605], ["O", 0.2774, 0.4894, 0.9293], ["Hf", 0.3332, 0.8521, 0.789], ["O", 0.968, 0.2867, 0.5432], ["O", 0.0175, 0.9499, 0.5717], ["O", 0.4093, 0.1984, 0.8154], ["O", 0.1748, 0.7852, 0.9045], ["O", 0.9813, 0.6904, 0.7785], ["O", 0.3863, 0.7764, 0.8531], ["Hf", 0.892, 0.4507, 0.6559], ["Hf", 0.2838, 0.2859, 0.6911], ["O", 0.2957, 0.6834, 0.7833], ["O", 0.7659, 0.5508, 0.9328], ["Hf", 0.1132, 0.6436, 0.5253], ["Hf", 0.8602, 0.6434, 0.7305], ["Hf", 0.6584, 0.4784, 0.8776], ["O", 0.5072, 0.5536, 0.691], ["O", 0.0375, 0.0754, 0.885], ["Hf", 0.7778, 0.1946, 0.6571], ["N", 0.9083, 0.2634, 0.7804], ["O", 0.4328, 0.5194, 0.779], ["Hf", 0.6757, 0.605, 0.5599], ["Hf", 0.5558, 0.7833, 0.8801], ["O", 0.9162, 0.8145, 0.7189], ["O", 0.9808, 0.5585, 0.6964], ["O", 0.7437, 0.9034, 0.5643], ["O", 0.181, 0.5773, 0.7319], ["O", 0.0706, 0.1029, 0.4839], ["Hf", 0.3761, 0.6503, 0.553], ["Hf", 0.8676, 0.6771, 0.9098], ["O", 0.2161, 0.6004, 0.8511], ["O", 0.3861, 0.6199, 0.6138], ["O", 0.3416, 0.0052, 0.8164], ["N", 0.5183, 0.5884, 0.5263], ["O", 0.0443, 0.2884, 0.9407], ["Hf", 0.9704, 0.8776, 0.7756], ["O", 0.2861, 0.1431, 0.6444], ["O", 0.3261, 0.3029, 0.7532], ["O", 0.7532, 0.3247, 0.8987], ["Hf", 0.0088, 0.2163, 0.7185], ["O", 0.3805, 0.921, 0.4893], ["Hf", 0.0868, 0.9086, 0.8693], ["Hf", 0.0742, 0.8187, 0.6154], ["Hf", 0.9901, 0.1608, 0.8267], ["O", 0.9008, 0.8476, 0.6332], ["Hf", 0.8927, 0.8583, 0.5374], ["Hf", 0.2453, 0.0082, 0.6842], ["Hf", 0.3631, 0.5888, 0.7235], ["Hf", 0.2734, 0.1999, 0.5812], ["O", 0.6066, 0.9907, 0.7436], ["O", 0.6047, 0.0142, 0.6034], ["O", 0.2409, 0.9991, 0.8936], ["O", 0.7416, 0.168, 0.7221], ["O", 0.1284, 0.6411, 0.4637], ["O", 0.3963, 0.9542, 0.6592], ["Hf", 0.1434, 0.1602, 0.9227], ["O", 0.7765, 0.7173, 0.5237], ["Hf", 0.1611, 0.6087, 0.9132]]}, "definitions": "The barrier for holes is the channel's valence edge less the insulator's, and that for electrons is the insulator's conduction edge less the channel's. By our own rule, the glass's valence edge passes over one filled level for every 20 anions, which in oxides usually puts it 0.2 to 0.7 eV under the highest, and with nitrogen can put it further. Its conduction edge passes over up to as many empty levels that are spread over fewer than ten atoms.", "run_times": ["r²SCAN and HSE06 on the channel's crystal in our DFT code (8 atoms): 279 s on 16 vCPUs (AMD EPYC).", "melt, quench and vibrations of the glass with PET-MAD, 6 runs (99 atoms): 1,754 to 2,446 s each on 4 vCPUs (AMD EPYC).", "r²SCAN relaxation of the glass in our DFT code, 6 runs (99 atoms): 129 to 827 s each on 16 vCPUs (AMD EPYC, Intel Xeon).", "levels of the glass in our DFT code, once with HSE06 and twice with dielectric-dependent PBE0, 6 runs (99 atoms): 423 to 873 s each on 16 vCPUs (AMD EPYC, Intel Xeon).", "melt and quench of the insulator on the channel with PET-MAD, 10 runs (239 atoms): 959 to 1,189 s each on 16 vCPUs (AMD EPYC, Intel Xeon).", "r²SCAN relaxation of the stack in our DFT code, 10 runs (239 atoms): 386 to 978 s each on 16 vCPUs (AMD EPYC, Intel Xeon)."]}